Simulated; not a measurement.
{"formula": "Tl2Au2P2Se6", "space_group": "C2/m", "property": "lattice thermal conductivity", "of": {"temperature_K": 300}, "method": {"name": "the phonons' Boltzmann equation with three-phonon, four-phonon and isotope scattering, and wave-like tunnelling between branches, on forces from r²SCAN+rVV10", "program": "The DFT code, phono3py 4.13 and FourPhonon 1.3, with our own scripts for the force constants", "known_error": "In our tests near 300 K, some in PBEsol, crystals that were too anharmonic for this method or had imaginary modes came out at 0.3 to 4 times the measured value."}, "notes": ["An element's sites are numbered in the order in which the structure lists them.", "Wavevectors q are in the reciprocal axes of the conventional cell.", "The vibrations are calculated without spin–orbit coupling, which can shift them with such heavy atoms.", "The remaining notes are on the crystal's structure and ground state.", "Without spin–orbit coupling, a narrow gap in r²SCAN+rVV10 of a compound of Sb, Te, Hg or Tl can be too wide as well as too narrow."], "caution": "Some of these results are doubtful; see the notes after them.", "values": {"conductivity_W_per_m_K": null}, "structure": {"cell": {"a": 12.248, "b": 7.163, "c": 8.363, "beta": 121.6}, "sites": [["Tl", "4i", 0.2186, 0, 0.7731], ["Au", "4g", 0, 0.2673, 0], ["P", "4i", 0.4664, 0, 0.3463], ["Se", "4i", 0.2598, 0, 0.1826], ["Se", "8j", 0.0604, 0.2435, 0.3262]], "relaxed_in": "r²SCAN+rVV10", "starting_structure": "a measured one from the Crystallography Open Database"}, "ground_state": {"method": "r²SCAN+rVV10", "program": "dft", "energy_above_hull_meV_per_atom": 0, "magnetic_order": "none"}, "notes_on_the_results": {"notes": ["The conductivity isn't settled, since at 300 K the calculated widths of its phonons are on average 13.6% of their frequencies, and we trust this perturbation theory only up to 8%. Without four-phonon scattering, whose calculated rates are unsure once they are so high, the mean width would be 6.2%. The fitted force constants give no imaginary phonon.", "The solution itself came to 0.29 W/(m K), as a mean over directions. That and the figures below may be far off, and count as no values. In our tests, crystals that were too anharmonic mostly came out at 0.4 to 0.9 times their measured conductivities, but CuI at 4 times. The force constants were fitted to the forces in 118 randomly displaced supercells, with Born charges found by perturbation theory with r²SCAN.", "By direction, the solution came to 0.24 W/(m K) along a, 0.27 along b and 0.44 along c, and its principal values are 0.17, 0.27 and 0.44. The lowest lies 1° from the normal to b and c.", "The heat capacity is 1.48 MJ/(m³ K). In displacements as large as classical thermal motion's, the cubic forces are 19% of the harmonic ones. The strongest bonds set that figure, which says little of a loosely held atom. Over all the modes, most of which carry little heat, the phonons' widths are on average 13.6% of their frequencies, and would be 6.2% without four-phonon scattering. Four-phonon collisions make 40% of the scattering of those that carry the heat.", "Half of the heat is carried by phonons below 45 cm⁻¹, and nine tenths below 185, in a spectrum that reaches 485 and whose widest gap runs from 289 to 411. Half is carried by free paths of over 1.3 nm, in modes that hold 5.1% of the heat capacity. Half is carried by phonons that are faster than 0.93 km/s, and half by those that live longer than 1.7 ps. These medians follow whichever modes still carry the heat, so more scattering can raise them. Those figures are of the mean over directions. In the worst one, half of the heat is carried by modes that hold 0.45% of the heat capacity, and the carriers' velocities have a median component that way of 0.78 km/s, and their lifetimes a median of 2.1 ps. In the best, those are 2.1%, 0.98 km/s and 1.8 ps.", "By frequency, in steps of 50 cm⁻¹ from zero, the shares of the heat are 52, 13, 16, 10, 3 and 1%, with 5% above 300. By branch, counted from the lowest at each wavevector, the first 6 carry 19, 15, 4, 1, 2 and 2%, and the other 30 together 57%.", "These are the 8 modes with the largest shares of the heat on this mesh of 810 wavevectors, each with its number of equivalent wavevectors, its frequency, speed and lifetime, and their joint share: branch 1 at q = (1/5, 0, 0), ×2, 7 cm⁻¹, 2.2 km/s, 17 ps, 2.9%; branch 1 at q = (1/5, 1/9, 0), ×4, 7 cm⁻¹, 2.1 km/s, 9.1 ps, 2.5%; branch 2 at q = (0, 0, 1/9), ×2, 5 cm⁻¹, 1.7 km/s, 25 ps, 2.4%; branch 2 at q = (1/5, 1/9, −1/9), ×4, 13 cm⁻¹, 2.2 km/s, 6.8 ps, 2.0%; branch 2 at q = (0, 1/9, 1/9), ×4, 13 cm⁻¹, 2.0 km/s, 4.5 ps, 1.0%; branch 2 at q = (0, 2/9, 1/9), ×4, 17 cm⁻¹, 2.5 km/s, 3.0 ps, 0.9%; branch 3 at q = (0, 1/9, 0), ×2, 14 cm⁻¹, 2.4 km/s, 4.4 ps, 0.9%; branch 1 at q = (2/5, 1/9, 0), ×4, 13 cm⁻¹, 1.9 km/s, 4.3 ps, 0.7%. The modes nearest Γ also stand for the longer waves that the mesh misses, so their shares, and those of the lowest frequencies, depend on the mesh. The four-phonon rates are sampled at random, so the lifetime and share of a mode that is scattered mostly that way can be far off.", "It would be 56% higher without four-phonon scattering, 1% higher with one isotope of each element, and the same by relaxation times, which treat every collision as resisting the flow. Tunnelling between modes gives 43% of it, or 0.13 W/(m K), which is left out of the shares of the heat above. Our own correction for the longest sound waves, which phono3py's mesh samples poorly, gives 4% of the conductivity. In grains of 100 nm, whose walls scatter every phonon, it is 0.28 W/(m K), or 97% as much. That includes 0.13 W/(m K) of tunnelling, which was calculated again with the walls' scattering added to the modes' widths. Of the heat in those grains, tunnelling aside, half is carried below 50 cm⁻¹ and nine tenths below 186, and the lowest three branches carry 36%. With tunnelling, the conductivity within such a grain is 0.23 W/(m K) along a, 0.26 along b and 0.43 along c. Tunnelling isn't calculated again for the mean values without four-phonon scattering and with one isotope of each element, but is held at 0.13 W/(m K).", "By the fitted force constants, the lowest optical mode at Γ is 18 cm⁻¹, with 64% of its kinetic energy on Tl, 19% on Au and 17% on Se (11% on Se2); and the lowest mode of the waves that double the cell, at q = (0, 0, 1/2), is 15 cm⁻¹, moving the atoms mostly along b, with 48% of its kinetic energy on Tl and 46% on Se (39% on Se2). Under 40 cm⁻¹ the fit can be off by tens of cm⁻¹, and can hide a weak instability. A mode can be low because its atoms are heavy, so these shares needn't show which atom is held most loosely.", "At 300 K its phonons are strongly damped. Heat then also shifts their frequencies, which is left out, and can change the value by a third or more.", "A separate calculation of its harmonic spectrum, by frozen waves, found no imaginary mode at its own wavevectors."]}, "run_times": {"this_property": ["Drawing of randomly displaced supercells: 1 s on 4 vCPUs (Intel Xeon).", "r²SCAN+rVV10 single point, 122 runs: from 9 s (36 atoms, 6 k-points) to 58 s (60 atoms, 18 k-points) on 16 vCPUs, summing to 40 min.", "r²SCAN DFPT permittivity and Born charges with their ground state (12 atoms, 72 k-points, further k-points of its own for the field's response): 69 s on 16 vCPUs (AMD EPYC).", "phono3py and FourPhonon, phonon Boltzmann transport with three-phonon scattering and randomly sampled four-phonon processes, after a fit of force constants to given forces (12 atoms, 810 three-phonon q-points): 6.9 min on 16 vCPUs (AMD EPYC).", "Together these used 13 vCPU-hours."]}}